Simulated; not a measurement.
{"formula": "In2Ge2O7", "space_group": "Fd-3m", "property": "surface energy and band edges", "of": {"face": "(3 3 1)", "terminations": ["O, with In3GeO4 at 0.28 Å beneath it as cut", "O, with 2 O at 0.14 Å beneath it as cut"]}, "method": {"name": "r²SCAN on a slab", "program": "dft"}, "notes": ["The cut parts a slightly buckled plane of atoms, and a face that ends in the whole plane can have very different values.", "The cut breaks 13.5 In–O (2.11 to 2.40 Å) and 8.7 Ge–O (1.88 Å) bonds per nm², for the two new faces together.", "The slab's two sides differ, so its energy and stress are their means, and any pair of numbers is in the order of the terminations.", "The slab is bare and stoichiometric. A learned potential (PET-OMat) chose its cut.", "The remaining notes are on the crystal's structure and ground state.", "The gap of an oxide of Zn, Cd, In or tetravalent Sn in r²SCAN is often half the real one."], "caution": "Some of these results are doubtful; see the notes after them.", "structure": {"origin_choice": 2, "cell": {"a": 9.738}, "sites": [["In", "16c", 0, 0, 0], ["Ge", "16d", 0.5, 0.5, 0.5], ["O", "8a", 0.125, 0.125, 0.125], ["O", "48f", 0.4214, 0.125, 0.125]], "relaxed_in": "r²SCAN", "starting_structure": "a calculated one from the Materials Project", "slab": {"atoms": 176, "thickness_A": 17.9, "surface_cell": {"a": 6.89, "b": 15.4, "gamma": 77.1}}}, "values": {"mean_surface_energy_J_per_m2": null, "ionisation_energy_eV": null, "electron_affinity_eV": null}, "ground_state": {"method": "r²SCAN", "program": "dft", "energy_above_hull_meV_per_atom": 0, "magnetic_order": "none"}, "notes_on_the_results": {"notes": ["As cut, the slab has an electric field inside, from a polar cut or from charge that passes between its sides, and it wasn't relaxed. Another termination of this face needn't have one. Such a field tilts a slab's levels, and makes its energy depend on its thickness. So its figures are unreliable, and none is given as a value."], "on_the_method": {"known_error": "None applies, since it gives no value."}}, "run_times": {"this_property": ["The learned potential PET-OMat, first guess at the structure, which DFT may not use (22 atoms): 11 s on 4 vCPUs (AMD EPYC).", "The learned potential PET-OMat, screening and relaxations of candidate slabs, 6 runs: from 12 s (at most 128 atoms) to 8.0 min (at most 200 atoms, 2 faces) on 16 vCPUs, summing to 25 min.", "r²SCAN relaxation in a fixed cell, 5 runs (cell with vacuum): from 44 s (66 atoms, 6 k-points, 6 steps) to 13 min (176 atoms, 18 k-points, 7 steps) on 16 vCPUs, summing to 23 min.", "r²SCAN single point, 17 runs: from 8 s (22 atoms, 78 k-points) to 15 min (198 atoms, 32 k-points, cell with vacuum) on 16 vCPUs, summing to 68 min.", "r²SCAN single point, 4 runs: from 12 s (22 atoms, 45 k-points) to 55 s (66 atoms, 4 k-points, cell with vacuum) on 4 vCPUs, summing to 2.3 min.", "r²SCAN single point with band energies, 2 runs (cell with vacuum): 97 s (110 atoms, 9 k-points, bands at 14 k-points) and 17 min (176 atoms, 32 k-points, bands at 15 k-points) on 16 vCPUs (AMD EPYC).", "r²SCAN single point with band energies, 2 runs (22 atoms, bands at 1 k-point): 6 s (3×3×3 k-mesh) and 9 s (4×4×4 k-mesh) on 4 vCPUs (AMD EPYC).", "HSE06 single point with band energies (22 atoms, 4×4×4 k-mesh, bands at 1 k-point): 55 s on 16 vCPUs (Intel Xeon).", "HSE06 single point (66 atoms, 4 k-points, cell with vacuum): 12 min on 16 vCPUs (AMD EPYC).", "HSE06 single point, unfinished (110 atoms, 9 k-points, cell with vacuum): 5.0 h on 32 vCPUs (AMD EPYC).", "Together these used 199 vCPU-hours.", "These runs were for 5 cuts of its faces together."]}}